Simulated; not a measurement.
{"formula": "Ba4Sc3O10", "space_group": "I4/mmm", "property": "surface energy and work function", "of": {"face": "(1 0 1)", "terminations": ["Ba, with O at 0.29 Å, Ba at 0.57 Å, O at 0.86 Å, Ba at 1.12 Å and O at 1.49 Å beneath it as cut", "O, with Ba at 0.26 Å and O at 0.62 Å beneath it as cut"]}, "method": {"name": "r²SCAN on a slab", "program": "dft", "known_error": "In our r²SCAN tests on four faces of Fe and Ni, work functions were 0.25 to 1.0 eV too low, and Fe's mean surface energy matched measurement; other magnets' are untested."}, "notes": ["The slab was started in the crystal's magnetic order, and no other was tried at the face.", "The surface stress is rough: in our test on one face of a metal, it went from 0.8 to 1.9 N/m with the mesh and the thickness.", "The moments are sizes, for each element's outermost atoms, however deep those lie. Each is within a sphere whose radius is about 0.4 of its atom's shortest bond, so a change in that bond at the face changes the value by that alone.", "The cut breaks 25.3 Ba–O (2.80 to 2.97 Å) and 4.7 Sc–O (2.09 Å) bonds per nm², for the two new faces together.", "The slab's two sides differ, so its energy and stress are their means, and any pair of numbers is in the order of the terminations.", "The slab is bare and stoichiometric. A learned potential (PET-OMat) chose its cut and starting positions, from which r²SCAN relaxed it, with its middle held. A reconstruction may have been missed, and no other thickness was tried.", "The remaining notes are on the crystal's structure and ground state.", "r²SCAN can give a metal moments that are too large, or that the real one lacks, and can choose the wrong order."], "caution": "The crystal's structure or ground state is in some doubt; see the notes after the results.", "structure": {"cell": {"a": 4.181, "c": 29.993}, "sites": [["Ba", "4e", 0, 0, 0.2984], ["Ba", "4e", 0, 0, 0.4311], ["Sc", "2a", 0, 0, 0], ["Sc", "4e", 0, 0, 0.1392], ["O", "4c", 0, 0.5, 0], ["O", "4e", 0, 0, 0.0698], ["O", "4e", 0, 0, 0.2098], ["O", "8g", 0, 0.5, 0.1392]], "relaxed_in": "r²SCAN", "starting_structure": "a calculated one from the Alexandria database", "slab": {"atoms": 51, "thickness_A": 12.4, "surface_cell": {"a": 4.18, "b": 15.29, "gamma": 97.9}}}, "values": {"mean_surface_energy_J_per_m2": 0.86, "work_function_eV": [3.37, 5.02], "mean_tensile_surface_stress_averaged_over_directions_N_per_m": 0.4, "outer_atoms_move_out_from_slab_middle_A": [{"Ba": -0.3}, {"O": -0.24}], "moment_within_spheres_of_topmost_atoms_μB": [{"O": 0.6}, {"O": 0.6}], "their_moment_within_spheres_in_the_crystal_μB": [{"O": 0.31}, {"O": 0.28}]}, "ground_state": {"method": "r²SCAN", "program": "dft", "energy_above_hull_meV_per_atom": 91, "magnetic_order": "ferromagnetic", "kind_of_order_is_decided_in_this_method": false}, "notes_on_the_results": {"notes": ["Another cut of this face gives 0.86 J/m², as the mean of its two sides.", "The remaining notes are on the crystal's structure and ground state.", "The magnetic order is undecided, since the lowest states are too close to rank with confidence.", "The crystal's carriers and moments are those of holes in its anions' p bands. A functional without exact exchange spreads such holes too far, and so can a hybrid on the same symmetric structure. A real crystal would probably trap them, on single anions or in bonds between two, and not be a magnetic metal."]}, "run_times": {"this_property": ["The learned potential PET-OMat, first guess at the structure, which DFT may not use (17 atoms): 12 s on 4 vCPUs (AMD EPYC).", "The learned potential PET-OMat, screening and relaxations of candidate slabs, 4 runs: from 48 s (at most 96 atoms, 1 face) to 3.8 min (at most 178 atoms, 3 faces) on 16 vCPUs (AMD EPYC), summing to 8.0 min.", "r²SCAN relaxation in a fixed cell (17 atoms, 81 k-points, spin-polarised, cell with vacuum, 4 steps): 12 s on 16 vCPUs (AMD EPYC).", "r²SCAN single point, 6 runs (spin-polarised): from 23 s (17 atoms, 169 k-points, cell with vacuum) to 9.5 min (51 atoms, 52 k-points, cell with vacuum) on 16 vCPUs (AMD EPYC), summing to 26 min.", "r²SCAN single point, 2 runs (17 atoms, spin-polarised): 84 s (845 k-points) and 2.5 min (832 k-points) on 16 vCPUs.", "r²SCAN relaxation in a fixed cell, 4 runs (51 atoms, 27 k-points, spin-polarised, cell with vacuum): from 4.5 min (6 steps) to 7.3 min (8 steps) on 16 vCPUs (AMD EPYC), summing to 24 min.", "Together these used 17 vCPU-hours.", "These runs were for 5 cuts of its faces together."]}}